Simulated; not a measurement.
{"stack_from_the_bottom_up": "Rh(111) | Pd3Si-terminated Pd2Si(0001)", "subject": "The electrical resistance and the adhesion of a clean, sharp join of two conductors, as at the floor of a via in a chip's wiring.", "series": ["Sharp joins with Rh(111) (what changes is the other conductor, and with it the match of the lattices)", "Sharp joins with Pd3Si-terminated Pd2Si(0001) (what changes is the other conductor, and with it the match of the lattices)"], "method": {"structure": "Plane-wave PAW r²SCAN in our DFT code, at 0 K, with a smooth cutoff centred on 450 eV and no spin–orbit coupling. The slab has 176 atoms and 104 Å², with vacuum beyond it and a dipole correction. Its crystals share one plane lattice, at which each bulk was relaxed along the normal. Each lead's outer planes keep that bulk's spacing, and the upper ones move as one block. The rest was relaxed with 8 k-points in the plane and 0.2 eV of Gaussian smearing, without spin.", "search": "The learned potentials PET-MAD-XS and PET-MAD proposed forms, in 1,035 relaxations and short anneals. Those varied each crystal's translation and twin, and the number of each lead's atoms at its face (by whole formula units), which come from or go to its bulk. The first, independent searches ended 0.00 and 0.02 J/m² over PET-MAD's lowest, and others went on from their forms, so a lower one may well exist. r²SCAN relaxed 7 forms, and the lowest that kept both leads' crystals whole is given, whose start PET-MAD had put 0.01 J/m² over its own. The faces, their terminations and orientation, and the repeat were chosen, and not searched. The interfaces were kept sharp, so mixing and reaction weren't tried.", "resistance": "Landauer transmission at zero bias between two semi-infinite perfect crystals, from plane-wave PAW DFT in our DFT code, in r²SCAN, PBEsol and LAK (the meta-GGA of Lebeda, Aschebrock and Kümmel), all on one structure. The junction's potential comes from a slab of 325 atoms, with about 15 Å or more of each crystal, k-points that span 38 Å or more, a Gaussian smearing of 0.1 eV and no search for lower electronic states. Each crystal's potential comes from a bulk run of its own. The plane waves fade out smoothly around 450 eV in r²SCAN, 360 eV in PBEsol and 570 eV in LAK. The conductance per area, G, is averaged over the electrons' energies at 300 K, with the atoms at rest, and is summed over 52 inequivalent k-points in r²SCAN, on a fixed mesh of 10×10. With G₁ and G₂ the perfect crystals' ballistic conductances, the specific resistance is 1/G − (1/G₁ + 1/G₂)/2, a formula that takes the arriving electrons' directions to be randomised. 1 fΩ m² is 10⁻¹⁵ Ω m².", "adhesion": "The work of adhesion parts two materials. A bare lead is left with a perfect, pure face, for which any atoms come from or go to its bulk. Each half keeps the stack's plane lattice, and was shaken and relaxed by r²SCAN, with no search for reconstructions. The energies are single points with 16 k-points and 0.15 eV of smearing, extrapolated to none, each with a search for lower electronic states, which tries other magnetic orders in r²SCAN only. PBEsol and RPBE use r²SCAN's structures, scaled evenly to their own mean volume of the two leads."}, "checks_and_errors": {"resistance": "This method missed its lab check. On sharp joins of 27 pairs of elemental metals, the main method differed from the resistances measured in cold, mostly sputtered multilayers by a factor of 1.8 on average, with 16 too high, and several off by over threefold. A magnet counted by a quarter of the sum of its two spins' resistances. Without the 4 pairs that mix most in those samples the mean factor was 1.6. Where two pairs' measurements differ by over 75%, it ordered them rightly 83% of the time. Through a layer of h-BN it was many orders of magnitude under the one measurement, whose transferred sheet may not have been in clean contact. We found no usable measurement for a conducting liner, a residue or a compound's join. As a second code, SIESTA with TBtrans repeated 88 of our smaller junctions in PBEsol, on the same structures and by the same formula. Of those, 53 had a liner or residue, and 81 were drawn at random. It gave no result on 2 more. It hadn't finished 2 more. Our DFT code's whole resistance differed from SIESTA's by a median 1.9%, and by at most 17%.", "adhesion": "Works of adhesion missed our lab check, on 12 similar pairs, nearly all with Cu. Clean cells at 0 K differed from the measurements, most of which were made hot, by 99% of their size on average (10 too high).", "our_tests_of_these_stacks": "In 12 stacks, longer leads with refined k-points moved the resistance by under 4%, but by 9% through graphene. In eight, denser k-points moved the work by under 1%. Relaxing 4 Å more of each lead moved the work by up to 3%, and the resistance by up to 4% in six joins and by 5, 9 and 21% through three crystalline films. In 12 joins drawn at random, a search of twice the effort from another seed found a form over 0.01 J/m² lower once, by 0.02 J/m². Another orientation can change both values far more. ", "limits": "A real join is often rough, mixed or contaminated. A small repeat has no widely spaced misfit dislocations, and fixes the crystals' orientation and strain."}, "layers_in_r²SCAN": {"lower Rh": {"crystal": "fcc", "surface_cells": 16, "principal_strains_in_the_plane_percent": [2.1, 2.1], "strain_along_the_normal_percent": -1.1}, "upper Pd2Si": {"crystal": "Fe2P type", "surface_cells": 3, "principal_strains_in_the_plane_percent": [-2.0, -2.0], "strain_along_the_normal_percent": 3.4, "least_angle_between_its_closest_rows_and_those_of_the_crystal_below_deg": 21}, "atoms_added_to_the_lower_and_the_upper_lead's_perfect_face": [0, 3]}, "resistance": {"by_method": {"r²SCAN": {"specific_resistance_fOhm_m2": 2.53, "conductance_per_fOhm_m2": 0.2626, "perfect_crystal's_ballistic_conductance_per_fOhm_m2": {"lower Rh": 2.17, "upper Pd2Si": 0.478}, "percent_of_channels_reflected": {"lower Rh": 87.9, "upper Pd2Si": 45.1}, "percent_that_must_reflect_for_want_of_a_channel_at_the_same_wavevector_of_this_cell": {"lower Rh": 78.0, "upper Pd2Si": 0.0}, "change_in_the_resistance_on_every_other_k_point_percent": 0.5}, "PBEsol": {"specific_resistance_fOhm_m2": 2.6, "conductance_per_fOhm_m2": 0.2575, "perfect_crystal's_ballistic_conductance_per_fOhm_m2": {"lower Rh": 2.15, "upper Pd2Si": 0.474}, "percent_of_channels_reflected": {"lower Rh": 88.0, "upper Pd2Si": 45.7}, "percent_that_must_reflect_for_want_of_a_channel_at_the_same_wavevector_of_this_cell": {"lower Rh": 78.0, "upper Pd2Si": 0.0}, "change_in_the_resistance_on_every_other_k_point_percent": 1.5}, "LAK": {"specific_resistance_fOhm_m2": 2.47, "conductance_per_fOhm_m2": 0.2675, "perfect_crystal's_ballistic_conductance_per_fOhm_m2": {"lower Rh": 2.19, "upper Pd2Si": 0.481}, "percent_of_channels_reflected": {"lower Rh": 87.8, "upper Pd2Si": 44.4}, "percent_that_must_reflect_for_want_of_a_channel_at_the_same_wavevector_of_this_cell": {"lower Rh": 78.0, "upper Pd2Si": 1.0}, "change_in_the_resistance_on_every_other_k_point_percent": 0.0}}, "range_across_methods_as_percent_of_their_mean": 4.9, "what_it_adds_to_a_via_of_10_by_10_nm_in_r²SCAN_ohm": 25.3, "specific_resistance_if_the_join_scattered_every_electron_at_random_from_r²SCAN's_leads_fOhm_m2": 1.28}, "adhesion": {"lower Rh | upper Pd2Si": {"work_of_adhesion_J_m2": {"r²SCAN": 3.11, "PBEsol": 3.43, "RPBE": 2.42}, "work_functions_of_the_parted_faces_in_r²SCAN_eV": {"lower half": 5.07, "upper half": 4.62}}}, "other_low_forms": [{"r²SCAN_energy_over_the_given_form_J_m2": 0.019, "r²SCAN_specific_resistance_fOhm_m2": 2.48, "doubts": ["Some of these results are doubtful; see the notes after them."], "notes_on_the_results": {"doubts": ["In r²SCAN: a crystal's potential in the slab strays from its bulk's by over 0.15 eV somewhere, so the slab may be too short."]}}], "with_copper_for_comparison": {"Cu(111) | Rh(111)": {"specific_resistance_fOhm_m2": {"r²SCAN": 0.422, "PBEsol": 0.427, "LAK": 0.418}, "work_of_adhesion_J_m2": {"r²SCAN": 3.27, "PBEsol": 3.48, "RPBE": 2.46}}, "Cu(111) | Pd3Si-terminated Pd2Si(0001)": {"specific_resistance_fOhm_m2": {"r²SCAN": 2.01, "PBEsol": 2.02, "LAK": 2.01}, "work_of_adhesion_J_m2": {"r²SCAN": 2.41, "PBEsol": 2.61, "RPBE": 1.68}}}, "bonds_and_charges_in_r²SCAN": {"lower Rh | upper Pd2Si": {"spacing_of_the_two_first_layers_A": 2.18, "their_ranges_of_heights_A": [0.32, 0.8], "pairs_of_the_two_materials": {"Rh-Si": {"shortest_A": 2.27, "within_3.04_A": {"per_nm2": 11.5, "mean_A": 2.39}}, "Rh-Pd": {"shortest_A": 2.65, "within_3.37_A": {"per_nm2": 33.5, "mean_A": 2.88}}}, "atoms_at_the_interface": {"lower Rh": {"Rh": {"atoms": 16, "mean_bader_charge_e": -0.15, "mean_hirshfeld_moment_muB": 0.0}}, "upper Pd2Si": {"Si": {"atoms": 4, "mean_bader_charge_e": 1.04, "mean_hirshfeld_moment_muB": 0.0}, "Pd": {"atoms": 11, "mean_bader_charge_e": -0.27, "mean_hirshfeld_moment_muB": 0.0}}}}, "the leads' deeper relaxed planes": {"lower Rh": {"Rh": {"atoms": 32, "mean_bader_charge_e": 0.01, "mean_hirshfeld_moment_muB": -0.07}}, "upper Pd2Si": {"Si": {"atoms": 15, "mean_bader_charge_e": 0.9, "mean_hirshfeld_moment_muB": 0.0}, "Pd": {"atoms": 27, "mean_bader_charge_e": -0.46, "mean_hirshfeld_moment_muB": 0.0}}}, "net_bader_charge_e_per_nm2": {"lower Rh": -2.1, "upper Pd2Si": 2.1}}, "notes": ["In r²SCAN, PBEsol and LAK: a crystal's potential in the slab strays from its bulk's by over 0.15 eV somewhere, so the slab may be too short.", "r²SCAN found moments of up to 0.6 μB in the stack and 0.6 μB in the lower half, counting the slab's far faces. The other methods' single points lost them, so those moments may be an artefact of r²SCAN."], "structure": {"about": "The relaxed slab. Its first 32 atoms and its next 39 are perfect crystal, which the lower and the upper lead continue.", "cell_A": [[10.9795, 0.0, 0.0], [-5.4897, 9.5085, 0.0], [0.0, 0.0, 36.0]], "atoms_A": [["Rh", 5.49, 3.17, 8.669], ["Rh", 4.117, 5.547, 8.669], ["Rh", 2.745, 7.924, 8.669], ["Rh", 6.862, 0.792, 8.669], ["Rh", 8.235, 3.17, 8.669], ["Rh", 6.862, 5.547, 8.669], ["Rh", 5.49, 7.924, 8.669], ["Rh", 9.607, 0.792, 8.669], ["Rh", 0.0, 3.17, 8.669], ["Rh", -1.372, 5.547, 8.669], ["Rh", -2.745, 7.924, 8.669], ["Rh", 1.372, 0.792, 8.669], ["Rh", 2.745, 3.17, 8.669], ["Rh", 1.372, 5.547, 8.669], ["Rh", 0.0, 7.924, 8.669], ["Rh", 4.117, 0.792, 8.669], ["Rh", 4.117, 3.962, 6.5], ["Rh", 2.745, 6.339, 6.5], ["Rh", 1.372, 8.716, 6.5], ["Rh", 5.49, 1.585, 6.5], ["Rh", 6.862, 3.962, 6.5], ["Rh", 5.49, 6.339, 6.5], ["Rh", 4.117, 8.716, 6.5], ["Rh", 8.235, 1.585, 6.5], ["Rh", -1.372, 3.962, 6.5], ["Rh", -2.745, 6.339, 6.5], ["Rh", -4.117, 8.716, 6.5], ["Rh", 0.0, 1.585, 6.5], ["Rh", 1.372, 3.962, 6.5], ["Rh", 0.0, 6.339, 6.5], ["Rh", -1.372, 8.716, 6.5], ["Rh", 2.745, 1.585, 6.5], ["Si", 2.752, 8.542, 24.871], ["Si", 2.752, 2.203, 24.871], ["Si", -2.738, 5.373, 24.871], ["Pd", 8.241, 1.541, 24.871], ["Pd", 2.752, 4.71, 24.871], ["Pd", -2.738, 7.88, 24.871], ["Pd", 0.581, 0.95, 24.871], ["Pd", 6.07, 4.12, 24.871], ["Pd", 0.581, 7.289, 24.871], ["Pd", 4.923, 0.95, 24.871], ["Pd", -0.567, 4.12, 24.871], ["Pd", 4.923, 7.289, 24.871], ["Si", -0.908, 2.203, 26.682], ["Si", 4.581, 5.373, 26.682], ["Si", -0.908, 8.542, 26.682], ["Si", 6.411, 2.203, 26.682], ["Si", 0.922, 5.373, 26.682], ["Si", -4.568, 8.542, 26.682], ["Pd", 8.241, 3.709, 26.682], ["Pd", 2.752, 6.878, 26.682], ["Pd", 2.752, 0.539, 26.682], ["Pd", 4.193, 9.375, 26.682], ["Pd", 4.193, 3.036, 26.682], ["Pd", -1.297, 6.205, 26.682], ["Pd", 1.31, 9.375, 26.682], ["Pd", 1.31, 3.036, 26.682], ["Pd", 6.8, 6.205, 26.682], ["Si", 2.752, 8.542, 28.492], ["Si", 2.752, 2.203, 28.492], ["Si", -2.738, 5.373, 28.492], ["Pd", 8.241, 1.541, 28.492], ["Pd", 2.752, 4.71, 28.492], ["Pd", -2.738, 7.88, 28.492], ["Pd", 0.581, 0.95, 28.492], ["Pd", 6.07, 4.12, 28.492], ["Pd", 0.581, 7.289, 28.492], ["Pd", 4.923, 0.95, 28.492], ["Pd", -0.567, 4.12, 28.492], ["Pd", 4.923, 7.289, 28.492], ["Rh", 9.579, 0.871, 15.102], ["Rh", 8.21, 3.208, 15.217], ["Rh", 6.845, 5.566, 15.324], ["Rh", 5.538, 7.938, 15.132], ["Rh", 1.398, 0.771, 15.12], ["Rh", -0.107, 3.126, 15.066], ["Rh", -1.382, 5.568, 15.243], ["Rh", -2.734, 7.95, 15.214], ["Rh", 4.096, 0.763, 15.123], ["Rh", 2.831, 3.156, 15.065], ["Rh", 1.388, 5.481, 15.154], ["Rh", -0.04, 7.894, 15.145], ["Rh", 6.856, 0.888, 15.118], ["Rh", 5.484, 3.186, 15.145], ["Rh", 4.166, 5.52, 15.123], ["Rh", 2.737, 7.872, 15.389], ["Rh", 8.223, 1.603, 12.97], ["Rh", 6.868, 3.976, 13.024], ["Rh", 5.499, 6.344, 12.992], ["Rh", 4.095, 8.704, 13.013], ["Rh", 0.02, 1.56, 12.958], ["Rh", -1.412, 3.991, 12.976], ["Rh", -2.751, 6.341, 13.025], ["Rh", -4.114, 8.706, 12.982], ["Rh", 2.744, 1.578, 12.959], ["Rh", 1.363, 3.962, 12.968], ["Rh", 0.006, 6.313, 12.999], ["Rh", -1.361, 8.701, 12.987], ["Rh", 5.47, 1.583, 12.979], ["Rh", 4.142, 3.997, 12.967], ["Rh", 2.753, 6.337, 13.026], ["Rh", 1.389, 8.701, 13.021], ["Rh", 6.854, 2.385, 10.814], ["Rh", 5.498, 4.759, 10.811], ["Rh", 4.111, 7.133, 10.823], ["Rh", 8.229, 0.004, 10.836], ["Rh", -1.375, 2.382, 10.81], ["Rh", -2.758, 4.766, 10.82], ["Rh", -4.114, 7.136, 10.82], ["Rh", 5.483, 9.496, 10.809], ["Rh", 1.37, 2.369, 10.804], ["Rh", -0.008, 4.751, 10.814], ["Rh", -1.371, 7.13, 10.824], ["Rh", 2.75, -0.005, 10.802], ["Rh", 4.117, 2.377, 10.807], ["Rh", 2.746, 4.748, 10.808], ["Rh", 1.381, 7.128, 10.828], ["Rh", 5.492, -0.006, 10.82], ["Si", 4.21, 8.964, 16.908], ["Si", 1.28, 3.554, 16.813], ["Si", -2.707, 6.367, 17.112], ["Pd", 8.214, 1.544, 17.59], ["Pd", 0.817, 6.623, 17.478], ["Pd", -4.125, 8.622, 17.581], ["Pd", -0.027, 1.532, 17.423], ["Pd", 6.082, 4.236, 17.616], ["Pd", -1.276, 8.565, 17.593], ["Pd", 5.482, 1.546, 17.378], ["Pd", -0.883, 4.221, 17.552], ["Pd", 4.803, 6.781, 17.453], ["Si", -1.013, 2.264, 19.458], ["Si", 4.657, 5.337, 19.409], ["Si", -0.925, 8.57, 19.935], ["Si", 6.43, 2.224, 19.431], ["Si", 0.902, 5.421, 19.549], ["Si", -4.57, 8.585, 19.914], ["Pd", 8.166, 3.773, 19.433], ["Pd", 2.786, 6.862, 19.396], ["Pd", 2.75, 0.506, 19.632], ["Pd", 4.261, 9.315, 19.325], ["Pd", 4.188, 3.009, 19.388], ["Pd", -1.333, 6.29, 19.336], ["Pd", 1.228, 9.291, 19.309], ["Pd", 1.282, 3.128, 19.319], ["Pd", 6.886, 6.32, 19.287], ["Si", 2.765, 8.514, 21.15], ["Si", 2.743, 2.299, 21.196], ["Si", -2.758, 5.379, 21.189], ["Pd", 8.206, 1.487, 21.147], ["Pd", 2.766, 4.723, 21.226], ["Pd", -2.757, 7.82, 21.361], ["Pd", 0.449, 1.169, 21.206], ["Pd", 5.999, 4.235, 21.204], ["Pd", 0.633, 7.217, 21.248], ["Pd", 5.041, 1.101, 21.252], ["Pd", -0.581, 4.148, 21.188], ["Pd", 4.896, 7.18, 21.222], ["Si", -0.924, 2.214, 23.112], ["Si", 4.573, 5.368, 23.117], ["Si", -0.912, 8.547, 23.156], ["Si", 6.417, 2.199, 23.123], ["Si", 0.937, 5.377, 23.128], ["Si", -4.575, 8.538, 23.168], ["Pd", 8.227, 3.7, 23.006], ["Pd", 2.761, 6.893, 23.061], ["Pd", 2.738, 0.56, 22.998], ["Pd", 4.199, 9.367, 23.012], ["Pd", 4.188, 3.042, 23.068], ["Pd", -1.285, 6.186, 23.063], ["Pd", 1.315, 9.356, 23.035], ["Pd", 1.311, 3.058, 23.062], ["Pd", 6.797, 6.19, 23.084], ["Pd", 2.774, 1.703, 17.294], ["Pd", 3.088, 4.732, 17.521], ["Si", 1.208, 8.923, 16.906]]}, "run_times": ["r²SCAN relaxation of a bulk crystal, in our DFT code (1 atoms): 4 s on 8 vCPUs (AMD EPYC).", "r²SCAN relaxation of a bulk crystal, in our DFT code (9 atoms): 11 s on 16 vCPUs (AMD EPYC).", "r²SCAN relaxation of the bulk crystals on their common plane lattice, in our DFT code (9 atoms): 43 s on 16 vCPUs (Intel Xeon).", "search for the stack's forms with the learned potentials PET-MAD-XS and PET-MAD, 4 runs (176 to 179 atoms): 1,363 to 2,446 s each on 16 vCPUs (AMD EPYC, Intel Xeon).", "r²SCAN relaxation of the stack, in our DFT code, 7 runs (173 to 179 atoms): 256 to 598 s each on 32 vCPUs (AMD EPYC, Intel Xeon).", "r²SCAN single point of a strained bulk crystal, in our DFT code, 2 runs (1 to 9 atoms): 23 to 102 s each on 16 vCPUs (AMD EPYC, Intel Xeon).", "r²SCAN single point, in our DFT code, 2 runs (176 atoms): 5,474 to 7,926 s each on 32 vCPUs (Intel Xeon).", "r²SCAN relaxation of one of the parted halves, in our DFT code, 2 runs (80 to 93 atoms): 86 to 183 s each on 16 vCPUs (AMD EPYC).", "r²SCAN single point, in our DFT code, 2 runs (80 to 93 atoms): 1,753 to 3,012 s each on 16 vCPUs (AMD EPYC, Intel Xeon).", "r²SCAN relaxation of one of the parted halves, in our DFT code (80 atoms): 23 s on one H100.", "r²SCAN single point, in our DFT code (80 atoms): 83 s on one H100.", "PBEsol relaxation of a bulk crystal, in our DFT code (1 atoms): 9 s on 8 vCPUs (AMD EPYC).", "PBEsol relaxation of a bulk crystal, in our DFT code (9 atoms): 14 s on 16 vCPUs (AMD EPYC).", "PBEsol single point, in our DFT code, 2 runs (80 to 176 atoms): 18 to 39 s each on one H100.", "RPBE relaxation of a bulk crystal, in our DFT code (1 atoms): 6 s on 8 vCPUs (AMD EPYC).", "RPBE relaxation of a bulk crystal, in our DFT code (9 atoms): 60 s on 16 vCPUs (Intel Xeon).", "RPBE single point, in our DFT code, 2 runs (80 to 176 atoms): 30 to 61 s each on one H100.", "PBEsol single point, in our DFT code (93 atoms): 350 s on 16 vCPUs (AMD EPYC).", "RPBE single point, in our DFT code (93 atoms): 364 s on 16 vCPUs (AMD EPYC).", "PBEsol single point of a strained bulk crystal, in our DFT code (9 atoms): 63 s on 16 vCPUs (Intel Xeon).", "RPBE single point of a strained bulk crystal, in our DFT code (9 atoms): 50 s on 16 vCPUs (Intel Xeon).", "r²SCAN transmission in our DFT code, 2 runs (325 atoms): 209 to 216 s each on one H100.", "PBEsol transmission in our DFT code (325 atoms): 200 s on one H100.", "LAK transmission in our DFT code (325 atoms): 282 s on one H100."]}